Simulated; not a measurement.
{"formula": "TlMnNpBr6", "space_group": "P-31c", "property": "effective masses", "method": {"name": "r²SCAN+U+rVV10 without spin–orbit coupling or phonons, as the bare bands' conductivity masses, averaged over each edge's carriers at 300 K", "program": "The DFT code and BoltzTraP2 26.3.1"}, "notes": ["A carrier's mass is the harmonic mean over directions.", "The distance to the next band is the least at one k-point, among the states within 0.1 eV of the edge.", "Spin–orbit coupling splits a degenerate valence top, and can make the holes' density-of-states mass lighter.", "The moments are held in their order, which a real crystal may have lost at 300 K. Another order, even of nearly the same energy, can halve or double a heavy mass.", "Values are capped at 50 mₑ. A heavier mass is only rough, and the interpolation's noise can make it far too light.", "These masses can depend strongly on the U, and with the same U two codes differed by a quarter in one of our tests. Real carriers in such a crystal may hop as small polarons, which are left out.", "In reality an actinide's 5f bands are much changed by spin–orbit coupling and by correlation, which are left out, so the figures for any edge that is made of them are only a rough guide.", "Coordinates of k are in the reciprocal axes of the conventional cell.", "The remaining notes are on the crystal's structure and ground state.", "A partly filled 5f shell has several states in r²SCAN, and a calculation can end in one that is up to 0.1 eV per atom above the lowest, with another gap and another ranking of the magnetic orders.", "The ground state's moments on neptunium are the spins alone, without the orbital moments that spin–orbit coupling brings. The real moments on neptunium, and their order, may be quite different, or they may vanish.", "r²SCAN puts the filled 5f levels of neptunium too high and the empty ones too low, so the real gap may be much wider than r²SCAN's, as it was by 1.5 to 2 eV in our tests of three dioxides.", "With spin–orbit coupling a gap in r²SCAN+U+rVV10 is usually too narrow, so it needn't be nearer the real one than the gap without.", "r²SCAN+U+rVV10 can choose the wrong magnetic order, or give one to a crystal that really has none."], "caution": "Some of these results are doubtful; see the notes after them.", "values": {"electron_mass_mₑ": "over 50", "electron_masses_by_direction_mₑ": {"in the ab plane": "over 50", "along c": "over 50"}, "electron_density_of_states_mass_mₑ": 28, "effective_density_of_conduction_states_at_300_K_per_cm3": 3.7e+21, "conduction_bottom_at": "near k = (0.67, −0.33, 0.43)", "distance_to_the_next_conduction_band_of_its_spin_eV": 0.0, "hole_mass_mₑ": 31, "hole_masses_by_direction_mₑ": {"in the ab plane": 20, "along c": "over 50"}, "hole_density_of_states_mass_mₑ": 18, "effective_density_of_valence_states_at_300_K_per_cm3": 1.9e+21, "valence_top_at": "Γ", "distance_to_the_next_valence_band_of_its_spin_eV": 0.0}, "structure": {"cell": {"a": 7.279, "c": 13.653}, "sites": [["Tl", "2b", 0, 0, 0], ["Mn", "2c", "1/3", "2/3", 0.25], ["Np", "2d", "2/3", "1/3", 0.25], ["Br", "12i", 0.0212, 0.3803, 0.1339]], "relaxed_in": "r²SCAN+U+rVV10 (U = 1.7 eV on Mn)", "starting_structure": "a calculated one from the Alexandria database"}, "ground_state": {"method": "r²SCAN+U+rVV10", "program": "dft", "energy_above_hull_meV_per_atom": 75, "magnetic_order": "antiferromagnetic", "kind_of_order_is_decided_in_this_method": false}, "notes_on_the_results": {"notes": ["Spin–orbit coupling, which is left out, takes much of r²SCAN+U+rVV10's gap, so the real masses may be far from these, and even several times lighter.", "Electrons, whose edge lies at a point near k = (0.67, −0.33, 0.43): 280 mₑ in the ab plane and 12000 along c, with a harmonic mean of 420. Their density-of-states mass, with all bands and valleys, is 27.7 mₑ. At the edge's own wavevector, the next band of its spin lies 0.03 eV higher. Among the states within 0.1 eV of the edge, that vertical distance falls to zero.", "Holes, whose edge lies at Γ: 20.5 mₑ in the ab plane and 5100 along c, with a harmonic mean of 30.6. Their density-of-states mass, with all bands and valleys, is 18.1 mₑ. Two bands of one spin meet at the edge, to within 5 meV.", "HSE06 puts the conduction bottom at K, so the electrons' masses may differ from these.", "The gap of these bands, 1.96 eV, is well under HSE06's, 3.69, so their edges may be other states than the real ones, or have other shapes.", "The remaining notes are on the crystal's structure and ground state.", "The magnetic order is undecided, since the lowest states are too close to rank with confidence."], "on_the_method": {"known_error": "We have no test on magnets or on bands as narrow as its electrons' and holes', whose masses depend strongly on the functional and the U, and whose real carriers often hop as small polarons."}}, "run_times": {"this_property": ["r²SCAN+U+rVV10 single point with band energies, 5 runs (18 atoms, 75 k-points, spin-polarised): from 74 s (bands at 1 k-point) to 8.1 min (bands at 320 k-points) on 16 vCPUs (Intel Xeon), summing to 23 min.", "BoltzTraP2, band interpolation and Boltzmann transport (18 atoms, 14 bands, 29 irreducible k-points): 4 s on 4 vCPUs (AMD EPYC).", "Together these used 6.1 vCPU-hours."]}}